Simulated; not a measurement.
{"formula": "Li2ZnSiO4", "space_group": "Pmn2_1", "property": "electronic permittivity and Born charges", "method": {"name": "HSE06 perturbation theory, with the ions held, on the structure from r²SCAN", "program": "dft", "known_error": "In our tests of HSE06 on 19 crystals without moments, the electronic permittivity was typically 2% from the measured one, and at worst 35% too low."}, "notes": ["The indices and the reflectance, at normal incidence, hold well below the gap and above the vibrations, and the polarisability is by Clausius and Mossotti's relation. A single permittivity is a mean over directions, and the single index and the reflectance follow from the mean electronic permittivity. The principal indices are listed lowest first, and the birefringence is their spread.", "Tensors have x along a and y in the plane of a and b, and a Born tensor is that of the atom at its site's listed position, with a row for each direction of the field. An element's sites are numbered in the structure's order.", "The structure's stability wasn't tested in HSE06.", "The remaining notes are on the crystal's structure and ground state.", "The gap in r²SCAN is typically 20 to 30% too narrow, by our tests."], "structure": {"cell": {"a": 6.073, "b": 5.366, "c": 4.938}, "sites": [["Li", "4b", 0.2485, 0.1672, 0], ["Zn", "2a", 0, 0.3391, 0.4978], ["Si", "2a", 0, 0.6723, 0.9934], ["O", "2a", 0, 0.3826, 0.0996], ["O", "2a", 0, 0.6738, 0.6625], ["O", "4b", 0.22, 0.8187, 0.1031]], "relaxed_in": "r²SCAN", "starting_structure": "a calculated one from the Materials Cloud three-dimensional crystals database, as copied in the data set Massive Atomic Diversity"}, "values": {"electronic_permittivity": 2.77, "refractive_index": 1.66, "principal_refractive_indices": [1.628, 1.675, 1.689], "birefringence": 0.061, "reflectance_below_the_gap": 0.062, "electronic_polarisability_Å3_per_formula_unit": 7.13, "electronic_permittivity_tensor": [[2.85, 0, 0], [0, 2.65, 0], [0, 0, 2.8]], "born_charges_e": [{"site": "Li", "mean": 1.04, "tensor": [[0.94, 0.02, -0.01], [0.02, 1.13, -0.01], [0.01, 0.06, 1.05]]}, {"site": "Zn", "mean": 2.03, "tensor": [[2.25, 0, 0], [0, 1.71, -0.02], [0, 0.16, 2.11]]}, {"site": "Si", "mean": 2.93, "tensor": [[3.23, 0, 0], [0, 2.55, 0.11], [0, -0.33, 2.99]]}, {"site": "O1", "mean": -1.74, "tensor": [[-1.44, 0, 0], [0, -1.84, 0.26], [0, 0.38, -1.95]]}, {"site": "O2", "mean": -1.74, "tensor": [[-1.42, 0, 0], [0, -1.53, -0.21], [0, -0.12, -2.28]]}, {"site": "O3", "mean": -1.77, "tensor": [[-2.26, -0.19, -0.15], [-0.13, -1.58, -0.16], [-0.11, -0.07, -1.48]]}]}, "ground_state": {"method": "r²SCAN", "program": "dft", "energy_above_hull_meV_per_atom": 0, "magnetic_order": "none"}, "run_times": {"this_property": ["HSE06 single point (16 atoms, 3×3×3 k-mesh): 12 s on 16 vCPUs (AMD EPYC).", "HSE06 DFPT permittivity and Born charges with their ground state (16 atoms, 3×3×3 k-mesh, further k-points of its own for the field's response): 40 s on 16 vCPUs (AMD EPYC).", "Together these used 14 vCPU-minutes."]}}